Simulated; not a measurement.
{"formula": "La5Au2Bi", "space_group": "I4/mcm", "property": "plasma frequency and Fermi velocity", "method": {"name": "r²SCAN", "program": "The DFT code and BoltzTraP2 26.3.1", "known_error": "In our tests on 28 metals, its plasma frequencies missed the measured ones by 13% in the median and were mostly too high, most of all in the magnets Fe and FeSn, at 1.7 and 2.6 times the measured."}, "notes": ["BoltzTraP2 interpolated the bands from 716 irreducible k-points. The sums over the Fermi surface are at 300 K, without spin–orbit coupling. The plasma frequency is Drude's, unscreened. All electrons are taken to have one mean free path λ, which isn't calculated. Correlations that make electrons heavier are left out.", "These are the figures of the magnetic order that is given, and can change much with that order."], "caution": "The crystal's structure or ground state is in some doubt; see the notes after the results.", "values": {"plasma_frequency_eV": 2.17, "rms_fermi_velocity_1e5_m_per_s": 2.47, "resistivity_times_mean_free_path_1e-16_ohm_m2": 27.7, "lowest_plasma_frequency_eV": 1.8, "highest_plasma_frequency_eV": 2.34, "resistivity_times_mean_free_path_along_best_axis_1e-16_ohm_m2": 24.4, "resistivity_times_mean_free_path_along_worst_axis_1e-16_ohm_m2": 37.9, "spin_polarisation_of_current_percent": -2}, "structure": {"cell": {"a": 8.535, "c": 13.881}, "sites": [["La", "4c", 0, 0, 0], ["La", "16l", 0.1553, 0.6553, 0.1419], ["Au", "8h", 0.362, 0.862, 0], ["Bi", "4a", 0, 0, 0.25]], "relaxed_in": "r²SCAN", "starting_structure": "a calculated one, made by putting other elements into a structure from the Materials Project or the Crystallography Open Database and relaxing it with the learned potential PET-OMat"}, "ground_state": {"method": "r²SCAN", "program": "dft", "energy_above_hull_meV_per_atom": 30, "magnetic_order": "ferromagnetic"}, "notes_on_the_results": {"notes": ["The plasma frequency is 2.34 eV in the ab plane and 1.80 along c, with a root mean square of 2.17.", "The resistivity times λ is 24.4 × 10⁻¹⁶ Ω m² in the ab plane and 37.9 along c, with a harmonic mean of 27.7.", "The mean plasma frequency is 1.52 eV for the majority spin and 1.56 eV for the minority spin, which add in squares. In these sums the two spins have 0.54 and 0.39 states per eV and atom, with root-mean-square velocities of 2.27 and 2.73 × 10⁵ m/s. With one relaxation time, the current's spin polarisation is 2%, in favour of the minority spin.", "The remaining notes are on the crystal's structure and ground state.", "DFT often gives a metal weak moments that the real one lacks, so this one's may not be real."]}, "run_times": {"this_property": ["r²SCAN single point with band energies, 10 runs (16 atoms, 200 k-points, spin-polarised): from 51 s (bands at 22 k-points) to 6.3 min (bands at 320 k-points) on 16 vCPUs, summing to 24 min.", "BoltzTraP2, band interpolation and Boltzmann transport, 5 runs (16 atoms): from 4 s (27 bands, 22 irreducible k-points) to 12 s (27 bands, 716 irreducible k-points) on 4 vCPUs (AMD EPYC), summing to 30 s.", "Together these used 6.5 vCPU-hours."]}}